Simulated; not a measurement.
{"defect": "interstitial Na", "place": "0.3 Å into the amorphous SiO₂ from interface 1, Si(001) under SiO₂", "stack": "SiO₂ on Si(001) (model 2)", "series": ["an interstitial at one place by the interface (at atom O238) in a stack of SiO₂ on Si(001) (model 2), by its element"], "model": "The clean cell has 257 atoms and is 12.2 × 12.2 Å in the plane. It repeats 18 Å of Si and 12 Å of amorphous SiO₂, with no vacuum. In the plane the Si has r²SCAN's lattice constant (a = 5.444 Å). The film is one small, fully bonded network of about 2.2 g/cm³, which stands in for the glass. The channel's atoms with one, two and three bonds to O number 5, 4 and 3 at interface 1, and 3, 4 and 5 at interface 2. The cell is one of 48 networks that were annealed by switching bonds under a model of springs, with six H atoms on chosen sorts of site. The learned potential PET-MAD relaxed the lowest, and r²SCAN chose among eight for a low energy, a clean gap, a small field in the channel and a usual density. The cell was aged until 47 anneals and pushes with PET-MAD proposed nothing that r²SCAN put 0.01 eV lower. r²SCAN then relaxed its atoms and its period. A real interface has many local structures, and this is only one.", "method": "Plane-wave PAW DFT in our DFT code, with waves that fade out about a cutoff of 510 eV and end at 561, the one k-point (¼, ¼, ¼) and 0.01 eV of Gaussian smearing. The meta-GGA r²SCAN and the screened hybrid HSE06 each relaxed all the atoms, at a fixed lattice. The learned potential PET-MAD, which knows no charge, relaxed 70 starts near this site and proposed 32 forms. Rough neutral single points, and then the relaxed states' orbitals, suggested which charges could be stable with the Fermi level between about -1.6 and 2.7 eV on HSE06's scale below. No charge past ±4 was tried, nor past ±2 in a cell that differs from the clean one only by an O atom or an added H. r²SCAN relaxed the likeliest forms, and some that were built by rule, with the charge +1 or 0. In each charge that it held, it also relaxed any new form among the lowest two that another learned potential found from those forms and 32 or more distortions. That search had two rounds, whose starts and forms are counted together, repeats included. The second had more and other distortions, and handed up to twice as many forms to r²SCAN. HSE06 relaxed the lowest of them and further starts, with the charge +1 or 0. Each charge's lowest state was then solved again, in every functional, with a free spin and a search for lower electronic states. A charge counts only if it stays at the defect. Its periodic images are removed by this study's own solution of Komsa and Pasquarello's model, with a Gaussian charge and a fitted dipole between layers of calculated permittivity, lined up at the far atoms. As a check, HSE06 relaxed each state again in a cell of twice the area, without that search. A layer's band edges are calculated apart, in the same functional on a k-mesh, and lined up by the potential at its inner atoms. They are the bulk material's, and lack a thin layer's confinement, though a monolayer's are those of the lone sheet. A crystal's have r²SCAN's shift from spin–orbit coupling, which nothing else has, and a glass's lie in the tails of its bands. No energy has vibrations or temperature.", "known_errors": "Against 10 measured levels of dangling bonds at Si and SiC under SiO₂, HSE06 was 0.58 eV off on average (28% of the gap). That failed our check, as it did no better between like cases than predicting no change. On Si its +1/0 levels were on average 0.31 eV too low (28%), and its 0/−1 levels 0.13 eV too high (12%). On SiC those of a C adatom over a second-layer C, which may not be the measured centre, were 2.01 eV too high (62%). Against 46 measured levels of main-group defects in bulk crystals, placed in the middle of such stacks' channels, HSE06 gave a value for 43, and was 0.13 eV off on average (7% of the gap). That missed our marks, but beat predicting no change between like cases. Against 24 measured levels of transition metals placed likewise, HSE06 was 0.18 eV off on average (13% of the gap). That passed our check. Against 9 measured levels in insulators, which are less surely assigned, HSE06 gave a value for 7, and was 0.54 eV off on average (8% of the insulator's calculated gap), mostly too low. That missed our marks, but beat predicting no change between like cases. Against 36 measured valence offsets at insulators, HSE06 was 0.73 eV off on average (36% of their size), mostly too low. That missed our marks, but beat predicting no change between like cases. HSE06's isotropic hyperfine couplings were a median of 22% from 9 measured ones. That missed our marks, but beat predicting no change between like cases. This stack's HSE06 barrier for holes from Si into amorphous SiO₂, as a mean over its interfaces, is 0.73 eV (16%) under the median of 4 laboratories' measurements. This stack's HSE06 barrier for electrons from the valence edge of Si into amorphous SiO₂, as a mean over its interfaces, is 0.51 eV (12%) under the median of 2 laboratories' measurements. A 4×4 k-mesh moved r²SCAN's formation energies of seven defects by up to 0.03 eV (about 1%) in a stack on Si that is 12 Å wide, and a Si vacancy's by 0.18 eV (about 5%) in one of 11 Å. The search for forms had one round unless the method says two, and it can miss a lower one, above all in a glass. After one round, a harder search put some charge over 0.1 eV lower in r²SCAN in 18 of 70 random defects, by 0.55 eV on average (19% of those formation energies) and up to 1.3. After two, a third round did so in 8 of 50 others, by 0.47 eV on average (23% of those formation energies) and up to 1.0. A state with fewer than two unpaired electrons had our DFT code's light search for lower electronic states, and its standard one lowered none of 180 such states. In 139 defects, VASP's r²SCAN levels on the same structures differed by 0.02 eV on average (0.8% of the first layer's HSE06 gap).", "notes": ["None of the other charges that were tried gave HSE06 a deep level in that range. This cell can't show a shallow level.", "The defect may have further levels in its own layer's wider gap, since a charge whose orbital lies in the bands of Si can't be kept on it here."], "conventions": "Edges, levels and orbitals count from each functional's own valence edge of Si, where that layer comes nearest to the defect. A formation energy has the Fermi level there, and exchanges atoms with bcc Na. A solid element has its r²SCAN structure, a dense k-mesh, and no spin unless it's Cr, Mn, Fe, Co or Ni. A hybrid's energy for a metal is a doubtful zero, as the program often warned there of an unstable state, and its search lowered Co and Ni by 0.1 to 0.3 eV an atom. Atoms keep their numbers in the clean stack. The near atoms' places count from the defect's centre, with z across the layers. Each is at its periodic image nearest that, so a bond may cross the cell's edge. An IAO charge is an atom's charge in our DFT code's intrinsic atomic orbitals.", "band_edges_eV": {"HSE06": {"Si": {"valence": 0.0, "conduction": 1.13}, "amorphous SiO₂": {"valence": -3.76, "conduction": 3.71}}, "HISS": {"Si": {"valence": 0.0, "conduction": 1.41}, "amorphous SiO₂": {"valence": -4.24, "conduction": 4.3}}, "TASK": {"Si": {"valence": 0.0, "conduction": 1.0}, "amorphous SiO₂": {"valence": -3.48, "conduction": 5.02}}, "r²SCAN": {"Si": {"valence": 0.0, "conduction": 0.76}, "amorphous SiO₂": {"valence": -3.16, "conduction": 3.2}}, "G₀W₀ from HSE06, in the bulk crystal, on HSE06's scale, with no like correction to the defect's levels": {"known_error": "G₀W₀'s edges aren't shown to be better than the hybrids'. It has no vertex terms or vibrations, its gap of Si is 1.41 eV, or 26% over the 1.12 measured at room temperature, and a start from r²SCAN made seven crystals' gaps 6 to 15% narrower.", "Si": {"valence": -0.55, "conduction": 0.86}}}, "lowest held charges as the Fermi level rises through the gap of Si": {"HSE06": ["+1"], "HISS": ["+1"], "TASK": ["+1"], "r²SCAN": ["+1"]}, "charge_states": [{"charge": "+1", "formation_energy_eV": {"HSE06": -1.96, "HISS": -2.23, "r²SCAN": -1.9}, "in_HSE06": {"net_spin_moment_mu_B": 0, "atoms": [{"atom": "Na258", "bonds_angstrom": {"O256": 2.405, "O183": 2.413, "O215": 2.425, "O234": 2.462, "O247": 2.5}, "iao_charge": 0.82}], "new_bonds_angstrom": {"O183–Na258": 2.41, "O215–Na258": 2.43, "O234–Na258": 2.46, "O247–Na258": 2.5, "O256–Na258": 2.4}, "largest_move_of_a_host_atom_angstrom": {"within 5 Å": 0.11, "beyond": 0.07}, "included_correction_for_periodic_images_eV": 0.12, "near_atoms_angstrom": {"Na258": [0.0, 0.0, 0.0], "O256": [-0.23, 0.94, -2.2], "O183": [0.93, -2.23, -0.05], "O215": [0.7, 2.21, 0.7], "O234": [-1.78, 1.49, 0.82], "O247": [0.11, -1.14, 2.22], "Si161": [0.79, -2.47, 1.57], "Si133": [-0.84, 2.85, 0.67], "Si9": [-2.72, 0.75, 1.96], "Si115": [-1.77, 0.56, -2.91], "Si120": [1.29, 1.47, -2.86], "O179": [-3.2, -0.67, 1.35], "O255": [-2.75, -2.24, -0.66], "Si166": [1.22, -3.05, -1.52], "O246": [-1.78, 0.36, 3.23], "Si153": [2.14, 3.01, 0.85], "Si2": [-0.77, -0.85, 3.61]}}, "change of HSE06's formation energy in a cell of twice the area, eV": -0.01, "higher_forms_without_the_electronic_search": {"HSE06": [{"eV_higher": 0.04, "net_spin_moment_mu_B": 0, "new_bonds_angstrom": {"Si5–Si128": 2.42, "Si131–O238": 1.65, "O189–Na258": 2.43, "O207–Na258": 2.33, "O226–Na258": 2.3, "O238–Na258": 2.3}, "broken_bonds_angstrom": {"Si5–O238": 3.36, "Si128–Si131": 2.95}}], "r²SCAN": [{"eV_higher": 0.1, "net_spin_moment_mu_B": 0, "new_bonds_angstrom": {"Si5–Si128": 2.42, "Si131–O238": 1.65, "O189–Na258": 2.45, "O207–Na258": 2.34, "O226–Na258": 2.31, "O238–Na258": 2.31}, "broken_bonds_angstrom": {"Si5–O238": 3.37, "Si128–Si131": 2.96}}, {"eV_higher": 0.23, "net_spin_moment_mu_B": 0, "new_bonds_angstrom": {"O191–Na258": 2.59, "O207–Na258": 2.38, "O226–Na258": 2.4, "O238–Na258": 2.3}}]}}], "charges_tried_and_not_held": {"HSE06": {"0": "an electron lay in the stack's own empty states, wholly or in part"}, "r²SCAN": {"0": "an electron lay in the stack's own empty states, wholly or in part"}}, "agreement_of_the_functionals": {"formation_energies_of_one_sign": "1 of 1"}, "run_times": ["r²SCAN relaxation in our DFT code (257 atoms): 65 s on 16 vCPUs (AMD EPYC).", "search of the defect's forms with the learned potential PET-MAD, 2 runs (258 atoms): 351 to 741 s each on 16 vCPUs (AMD EPYC, Intel Xeon).", "r²SCAN single point with a search for lower states in our DFT code (257 atoms): 113 s on 16 vCPUs (AMD EPYC).", "r²SCAN rough single points on the proposed forms in our DFT code, 8 runs (258 atoms): 108 to 161 s each on 16 vCPUs (AMD EPYC 9755, Intel Xeon 6975P-C).", "r²SCAN relaxation in our DFT code, 11 runs (258 atoms): 12 to 20 s each on one H100.", "relaxations with a learned potential, and not DFT, 2 runs (258 atoms): 9 to 20 s each on one shared H100.", "r²SCAN single point with a search for lower states in our DFT code (258 atoms): 12 s on one H100.", "HSE06 relaxation in our DFT code (257 atoms): 22 s on one H200.", "HSE06 single point with a search for lower states in our DFT code (257 atoms): 37 s on one H200.", "HSE06 relaxation in our DFT code, 4 runs (258 to 515 atoms): 15 to 40 s each on one H100.", "HSE06 single point with a search for lower states in our DFT code (258 atoms): 36 s on one H100.", "HISS single point with a search for lower states in our DFT code (258 atoms): 52 s on one H100.", "HISS single point with a search for lower states in our DFT code (257 atoms): 46 s on one H200.", "TASK single point with a search for lower states in our DFT code (258 atoms): 12 s on one H100.", "TASK single point with a search for lower states in our DFT code (257 atoms): 122 s on 16 vCPUs (AMD EPYC).", "HSE06 relaxation in our DFT code (514 atoms): 777 s on 60 vCPUs (Intel Xeon)."]}